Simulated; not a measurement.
{"material": "amorphous Ta₀.₈Zr₀.₂O₂.₄ on 4H-SiC", "family": "amorphous insulators on GaN and silicon carbide", "design": {"channel": "4H-SiC", "host": "Ta", "guest": "Zr", "share": 0.2, "nitrogen": 0}, "what": "one cell of amorphous Ta₀.₈Zr₀.₂O₂.₄", "formula": "Ta24Zr6O72", "method": "Quenched from the melt with the learned potential PET-MAD, which also gave the vibrations, and relaxed with its cell in r²SCAN (our DFT code). The gap with vibrations is from one snapshot, so its difference from the gap at rest is noisy. A gap is at Γ. It passes over one filled level for every 20 anions, and up to as many empty ones that are spread over fewer than ten atoms. The optical permittivity is from r²SCAN in VASP.", "check_against_measurements": {"summary": "Barriers for holes were compared with 18 photoemission values from three groups, mostly of simple oxides on GaN. A change of insulator within one group's values was 0.63 eV off, against 1.03 eV for predicting no change, but among the metal oxides alone it was hardly better than predicting no change. Barriers for electrons failed the same check (1.6 eV off, no better than no change), and oxynitrides, the interface's own dipole and the other properties are unchecked.", "properties": {"barrier for holes": {"bar": "missed, with an error in a change of 0.63 eV, where 0.5 was allowed and predicting no change gives 1.03", "least_change_taken_as_resolved": "0.65 eV"}}, "failed": {"barrier for electrons": "an error in a change of 1.63 eV, against a bar of 0.50 and 1.60 for predicting no change"}}, "known_limit": "Against 12 measured cases on GaN and SiC, ten of this method's conduction edges were within about 0.8 eV, as often high as low. MgO's was about 3 eV too low, and that of an oxide of Al and Ti 1.5 eV too high. So a change in the barrier for electrons between insulators was no better than predicting none.", "caveats": ["By our own rule, a cell is partly crystallised if its cations' strongest Bragg peak is over half a perfect crystal's. Glassy ones have 0.15 to 0.4 of it, and some lie between.", "The hybrid's gaps of these glasses can miss those of real films by about 2 eV either way. Silica's is 9.9 eV against a measured 8.9 (Afanas'ev and Stesmans, 2000), and MgO's barriers on GaN are 2.3 eV for holes and 0.1 for electrons, against a measured 1.2 and 2.8 (Supardan and colleagues, 2019)."], "quench_ps": 13.8, "partly_crystallised": false, "density_g_cm3": 6.505, "optical_permittivity_zz": 3.984, "gap_ev": {"r2scan": 4.021, "hse06": 5.082, "dielectric_dependent_pbe0": 5.86, "dielectric_dependent_pbe0_with_vibrations": 5.238}, "cations": {"Ta": {"anions_around": 5.667, "median_bond_angstrom": 1.954}, "Zr": {"anions_around": 6.167, "median_bond_angstrom": 2.077}}, "largest_force_left_ev_angstrom": 0.032, "structure_from_learned_potential": {"lattice_angstrom": [[11.737, 0.0, 0.0], [0.0, 11.737, 0.0], [0.0, 0.0, 11.737]], "sites_fractional": [["O", 0.2658, 0.3547, 0.91], ["Ta", 0.7819, 0.5369, 0.1193], ["Ta", 0.3228, 0.0368, 0.8956], ["Ta", 0.4575, 0.6582, 0.0589], ["O", 0.8206, 0.6033, 0.5048], ["O", 0.9904, 0.4642, 0.596], ["O", 0.5298, 0.2245, 0.2349], ["Ta", 0.9509, 0.6272, 0.6206], ["Ta", 0.329, 0.423, 0.4659], ["O", 0.1538, 0.42, 0.1437], ["O", 0.3865, 0.3804, 0.1145], ["O", 0.3162, 0.1594, 0.7976], ["Ta", 0.0691, 0.9575, 0.3695], ["Zr", 0.4179, 0.6103, 0.7835], ["O", 0.7035, 0.2872, 0.8291], ["O", 0.9748, 0.3145, 0.3338], ["O", 0.2197, 0.1079, 0.0186], ["O", 0.8056, 0.1864, 0.1851], ["Ta", 0.994, 0.3462, 0.6999], ["O", 0.8141, 0.001, 0.5948], ["Zr", 0.5375, 0.8784, 0.744], ["Ta", 0.8613, 0.9211, 0.9665], ["O", 0.1031, 0.874, 0.7041], ["O", 0.4733, 0.323, 0.7696], ["O", 0.4006, 0.0158, 0.244], ["O", 0.3094, 0.6122, 0.1043], ["O", 0.7008, 0.3944, 0.1569], ["O", 0.7789, 0.7917, 0.9389], ["O", 0.916, 0.9589, 0.8131], ["Ta", 0.7013, 0.6542, 0.8446], ["O", 0.9025, 0.2224, 0.6562], ["O", 0.2791, 0.7085, 0.8201], ["Zr", 0.4389, 0.7034, 0.4862], ["O", 0.0244, 0.6868, 0.5009], ["O", 0.433, 0.0341, 0.0082], ["O", 0.0163, 0.5787, 0.3052], ["O", 0.6857, 0.0404, 0.3853], ["Ta", 0.5055, 0.0928, 0.1493], ["O", 0.5901, 0.6354, 0.4647], ["O", 0.5872, 0.9287, 0.5896], ["O", 0.383, 0.9301, 0.7943], ["O", 0.5475, 0.4351, 0.5675], ["Ta", 0.6624, 0.1488, 0.8984], ["O", 0.6306, 0.0071, 0.1751], ["O", 0.6357, 0.2206, 0.6237], ["O", 0.8297, 0.9283, 0.1363], ["Ta", 0.0666, 0.4352, 0.275], ["O", 0.519, 0.7197, 0.9069], ["O", 0.6916, 0.5843, 0.9948], ["Ta", 0.1488, 0.7938, 0.8307], ["O", 0.7908, 0.2356, 0.4109], ["O", 0.3192, 0.4844, 0.7336], ["Zr", 0.5222, 0.3952, 0.2086], ["O", 0.7107, 0.4298, 0.3635], ["O", 0.4492, 0.7414, 0.6553], ["O", 0.0245, 0.7459, 0.922], ["O", 0.576, 0.1914, 0.019], ["O", 0.5419, 0.5669, 0.1569], ["O", 0.8886, 0.7832, 0.646], ["Ta", 0.1455, 0.9919, 0.0935], ["O", 0.782, 0.0644, 0.9608], ["O", 0.2261, 0.9213, 0.3729], ["O", 0.7938, 0.6405, 0.2357], ["O", 0.1415, 0.5408, 0.95], ["O", 0.0094, 0.9538, 0.0256], ["Ta", 0.9448, 0.9261, 0.6572], ["Ta", 0.2733, 0.463, 0.0314], ["Ta", 0.643, 0.9014, 0.4452], ["O", 0.5957, 0.0359, 0.8121], ["O", 0.2298, 0.8688, 0.1517], ["O", 0.2027, 0.9172, 0.9234], ["Ta", 0.682, 0.5052, 0.4992], ["O", 0.6006, 0.5391, 0.7736], ["O", 0.0344, 0.9796, 0.5252], ["Ta", 0.3066, 0.3245, 0.7549], ["O", 0.91, 0.5709, 0.025], ["Ta", 0.6141, 0.362, 0.7036], ["O", 0.3348, 0.7245, 0.3517], ["O", 0.912, 0.03, 0.3387], ["Ta", 0.8168, 0.3207, 0.2771], ["O", 0.4067, 0.5361, 0.9415], ["O", 0.8441, 0.6056, 0.7883], ["Ta", 0.3471, 0.8589, 0.2664], ["O", 0.7679, 0.8138, 0.4068], ["O", 0.9047, 0.4313, 0.185], ["O", 0.1031, 0.0528, 0.234], ["O", 0.3415, 0.5675, 0.5234], ["O", 0.6707, 0.7737, 0.7455], ["O", 0.4435, 0.7954, 0.1435], ["Zr", 0.9012, 0.6984, 0.3648], ["O", 0.1412, 0.2985, 0.7102], ["O", 0.0062, 0.825, 0.3158], ["O", 0.4429, 0.4155, 0.3572], ["Ta", 0.7895, 0.0372, 0.2426], ["Zr", 0.7759, 0.1613, 0.5572], ["Ta", 0.0013, 0.578, 0.8954], ["O", 0.7527, 0.4264, 0.6252], ["O", 0.0622, 0.6378, 0.7415], ["O", 0.3251, 0.3141, 0.5787], ["O", 0.1901, 0.4173, 0.3847], ["O", 0.968, 0.4193, 0.837], ["O", 0.5054, 0.8507, 0.3822]]}, "structure_after_r2scan": {"lattice_angstrom": [[10.904, -0.258, -0.197], [-0.258, 12.26, -0.188], [-0.197, -0.188, 11.55]], "sites_fractional": [["O", 0.2807, 0.3527, 0.8965], ["Ta", 0.7558, 0.5441, 0.1277], ["Ta", 0.3404, 0.0247, 0.8838], ["Ta", 0.4857, 0.6518, 0.0466], ["O", 0.8276, 0.5936, 0.508], ["O", 0.0025, 0.4827, 0.5979], ["O", 0.4842, 0.2291, 0.236], ["Ta", 0.9626, 0.6392, 0.6263], ["Ta", 0.3363, 0.4261, 0.5103], ["O", 0.1631, 0.4288, 0.1558], ["O", 0.3876, 0.382, 0.1125], ["O", 0.2809, 0.1384, 0.7959], ["Ta", 0.0876, 0.9715, 0.3868], ["Zr", 0.4125, 0.5899, 0.756], ["O", 0.7032, 0.2381, 0.8054], ["O", 0.9716, 0.3401, 0.3451], ["O", 0.2899, 0.0997, 0.0389], ["O", 0.8418, 0.2045, 0.162], ["Ta", 0.962, 0.3657, 0.6871], ["O", 0.7901, 0.9794, 0.5779], ["Zr", 0.5152, 0.863, 0.7548], ["Ta", 0.8677, 0.9468, 0.9758], ["O", 0.0973, 0.8635, 0.7232], ["O", 0.4743, 0.2749, 0.7467], ["O", 0.3737, 0.9976, 0.2086], ["O", 0.3288, 0.6017, 0.097], ["O", 0.6907, 0.3884, 0.1506], ["O", 0.8144, 0.8052, 0.9614], ["O", 0.9125, 0.9766, 0.814], ["Ta", 0.7037, 0.6917, 0.849], ["O", 0.8953, 0.2292, 0.6179], ["O", 0.2919, 0.6838, 0.846], ["Zr", 0.4447, 0.7188, 0.4979], ["O", 0.047, 0.699, 0.5106], ["O", 0.4855, 0.0092, 0.9782], ["O", 0.0435, 0.6026, 0.3028], ["O", 0.6864, 0.0235, 0.3772], ["Ta", 0.4706, 0.1108, 0.1333], ["O", 0.586, 0.6227, 0.4785], ["O", 0.5559, 0.8659, 0.582], ["O", 0.3314, 0.8976, 0.7835], ["O", 0.5388, 0.4134, 0.5766], ["Ta", 0.6136, 0.1306, 0.8874], ["O", 0.624, 0.0636, 0.1726], ["O", 0.6408, 0.1848, 0.5676], ["O", 0.8357, 0.965, 0.1441], ["Ta", 0.0773, 0.4576, 0.2859], ["O", 0.5241, 0.7431, 0.9031], ["O", 0.6668, 0.621, 0.9986], ["Ta", 0.1794, 0.7888, 0.8433], ["O", 0.7533, 0.2184, 0.3616], ["O", 0.3265, 0.4465, 0.6996], ["Zr", 0.5144, 0.395, 0.2315], ["O", 0.6979, 0.4269, 0.3685], ["O", 0.4208, 0.7376, 0.6728], ["O", 0.0616, 0.7358, 0.9469], ["O", 0.5366, 0.2069, 0.0028], ["O", 0.5668, 0.5586, 0.1639], ["O", 0.8833, 0.7843, 0.6355], ["Ta", 0.1866, 0.9867, 0.1147], ["O", 0.7392, 0.0491, 0.947], ["O", 0.244, 0.9224, 0.3953], ["O", 0.797, 0.6456, 0.2407], ["O", 0.1304, 0.5176, 0.9534], ["O", 0.0319, 0.9826, 0.0313], ["Ta", 0.9483, 0.9227, 0.6659], ["Ta", 0.2802, 0.4619, 0.0222], ["Ta", 0.6662, 0.8971, 0.4604], ["O", 0.5149, 0.0411, 0.777], ["O", 0.2098, 0.8462, 0.1703], ["O", 0.2278, 0.9138, 0.9554], ["Ta", 0.6776, 0.5001, 0.5091], ["O", 0.6023, 0.5942, 0.7505], ["O", 0.0396, 0.9951, 0.5468], ["Ta", 0.2905, 0.2916, 0.7442], ["O", 0.8827, 0.5742, 0.0181], ["Ta", 0.6219, 0.2981, 0.6685], ["O", 0.3255, 0.7184, 0.3586], ["O", 0.9169, 0.0683, 0.3664], ["Ta", 0.8167, 0.3282, 0.2621], ["O", 0.4267, 0.5326, 0.9282], ["O", 0.8502, 0.6334, 0.7869], ["Ta", 0.3602, 0.8377, 0.2672], ["O", 0.7694, 0.7967, 0.4127], ["O", 0.9001, 0.4569, 0.1938], ["O", 0.1234, 0.053, 0.249], ["O", 0.3616, 0.5788, 0.5555], ["O", 0.6897, 0.8216, 0.7711], ["O", 0.4554, 0.7785, 0.1442], ["Zr", 0.9212, 0.7049, 0.3689], ["O", 0.1133, 0.3062, 0.7164], ["O", 0.0009, 0.8487, 0.3314], ["O", 0.4322, 0.4247, 0.3771], ["Ta", 0.7892, 0.0758, 0.2416], ["Zr", 0.8088, 0.1316, 0.504], ["Ta", 0.9944, 0.5869, 0.9015], ["O", 0.759, 0.4086, 0.6328], ["O", 0.0803, 0.6461, 0.7524], ["O", 0.3022, 0.2856, 0.5693], ["O", 0.1919, 0.4426, 0.4153], ["O", 0.938, 0.4385, 0.8258], ["O", 0.5141, 0.8498, 0.3703]]}, "run_times": ["r²SCAN and HSE06 on the channel's crystal in our DFT code (8 atoms): 8 s on 16 vCPUs (Intel Xeon).", "melt, quench and vibrations of the glass with PET-MAD, 6 runs (102 atoms): 1,715 to 2,335 s each on 4 vCPUs (AMD EPYC).", "r²SCAN relaxation of the glass in our DFT code, 6 runs (102 atoms): 155 to 706 s each on 16 vCPUs (AMD EPYC, Intel Xeon).", "levels of the glass in our DFT code, once with HSE06 and twice with dielectric-dependent PBE0, 6 runs (102 atoms): 249 to 494 s each on 16 vCPUs (AMD EPYC, Intel Xeon).", "melt and quench of the insulator on the channel with PET-MAD, 10 runs (265 atoms): 671 to 2,036 s each on 16 vCPUs (AMD EPYC, Intel Xeon).", "r²SCAN relaxation of the stack in our DFT code, 10 runs (361 atoms): 168 to 348 s each on 16 vCPUs (AMD EPYC, Intel Xeon)."]}